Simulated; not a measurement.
{"formula": "MnH2C6O4S", "space_group": "C2/c", "property": "electric field gradients and quadrupole couplings", "method": {"name": "r²SCAN+rVV10", "program": "dft", "known_error": "In our tests on 74 crystals, none a known magnet or with a U, 83 quadrupole couplings lay typically 10% from the measured ones, but small ones can be far off, and in four salts with nearly degenerate d orbitals Fe's Mössbauer splittings were mostly 1.6 to 3 times too large."}, "notes": ["The gradients are for atoms at rest. Vzz is the tensor's principal value of largest size. A coupling is the size of eQVzz/h, for the isotope's tabulated quadrupole moment Q (Stone, IAEA, INDC(NDS)-0833, 2021). A site's number counts its element's sites in the structure's order.", "The gradients are those of the magnetic state, whose order, uneven filling of the orbitals or slight distortion can give a site a gradient or an asymmetry that the structure's symmetry forbids. Where it makes a site's atoms differ, the largest is given. An NQR line leaves out the hyperfine field of that order, which would split it.", "Our tests had no ²H. Where water or a CH₃, NH₃ or NH₄ group turns, a measured coupling is an average, and can be far smaller.", "The remaining notes are on the crystal's structure and ground state.", "Without a U, the gap in r²SCAN+rVV10 of a compound with moments on an open d shell can be several times too narrow.", "r²SCAN+rVV10 can choose the wrong magnetic order, or give one to a crystal that really has none."], "values": {"sites": {"Mn": {"Vzz_1e21_V_per_m2": 3.49, "asymmetry": 0.43, "Vzz_axis": "towards a neighbouring O", "isotope": "55Mn", "quadrupole_coupling_size_MHz": 27.9, "highest_NQR_line_MHz": 8.08}, "H": {"Vzz_1e21_V_per_m2": 2.96, "asymmetry": 0.07, "isotope": "2H", "quadrupole_coupling_size_MHz": 0.205, "highest_NQR_line_MHz": 0.157}, "C1": {"Vzz_1e21_V_per_m2": 1.6, "asymmetry": 0.32}, "C2": {"Vzz_1e21_V_per_m2": -2.4, "asymmetry": 0.12}, "C3": {"Vzz_1e21_V_per_m2": 3.51, "asymmetry": 0.46}, "O1": {"Vzz_1e21_V_per_m2": -14.2, "asymmetry": 0.64, "isotope": "17O", "quadrupole_coupling_size_MHz": 8.81, "highest_NQR_line_MHz": 2.47}, "O2": {"Vzz_1e21_V_per_m2": -12.9, "asymmetry": 0.52, "isotope": "17O", "quadrupole_coupling_size_MHz": 7.96, "highest_NQR_line_MHz": 2.28}, "S": {"Vzz_1e21_V_per_m2": 15.4, "asymmetry": 0.39, "isotope": "33S", "quadrupole_coupling_size_MHz": 25.8, "highest_NQR_line_MHz": 13.2}}}, "structure": {"cell": {"a": 4.562, "b": 26.264, "c": 6.033, "beta": 110.16}, "sites": [["Mn", "4e", 0, 0.2228, 0.25], ["H", "8f", 0.2246, 0.4277, 0.9668], ["C", "8f", 0.071, 0.369, 0.1611], ["C", "8f", 0.1227, 0.4173, 0.0976], ["C", "8f", 0.1399, 0.3248, 0.0345], ["O", "8f", 0.0236, 0.2842, 0.4881], ["O", "8f", 0.1518, 0.1696, 0.0547], ["S", "4e", 0, 0.4624, 0.25]], "relaxed_in": "r²SCAN+rVV10", "starting_structure": "a measured one from the Crystallography Open Database"}, "ground_state": {"method": "r²SCAN+rVV10", "program": "dft", "energy_above_hull_meV_per_atom": 200, "magnetic_order": "antiferromagnetic"}, "notes_on_the_results": {"notes": ["By Löwdin's projections, Mn's d orbitals hold 5.21 electrons, and dxy + dx²−y² − (dxz + dyz)/2 − dz² is +0.02, with z along the axis of Vzz. These counts move charge from anions to cations, so they compare only between sites with like neighbours, and to about 0.03 electron. A positive imbalance makes Vzz more positive, but uneven p orbitals, which aren't counted, often outweigh it."]}, "run_times": {"this_property": ["r²SCAN+rVV10 single point with electric field gradients (56 atoms, 60 k-points, spin-polarised): 98 s on 16 vCPUs (AMD EPYC).", "r²SCAN+rVV10 single point (56 atoms, 60 k-points, spin-polarised): 1.9 min on 16 vCPUs (AMD EPYC).", "Together these used 56 vCPU-minutes."]}}